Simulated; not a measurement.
{"formula": "CrMnP2", "space_group": "Pmn2_1", "property": "plasma frequency and Fermi velocity", "method": {"name": "r²SCAN", "program": "The DFT code and BoltzTraP2 26.3.1", "known_error": "In our tests on 28 metals, its plasma frequencies missed the measured ones by 13% in the median and were mostly too high, most of all in the magnets Fe and FeSn, at 1.7 and 2.6 times the measured."}, "notes": ["BoltzTraP2 interpolated the bands from 2016 irreducible k-points. The sums over the Fermi surface are at 300 K, without spin–orbit coupling. The plasma frequency is Drude's, unscreened. All electrons are taken to have one mean free path λ, which isn't calculated. Correlations that make electrons heavier are left out.", "These are the figures of the magnetic order that is given, and can change much with that order.", "The remaining notes are on the crystal's structure and ground state.", "r²SCAN puts the magnetic metals Cr, Fe and Co too low in energy beside many of their compounds, so one that has been made can seem unstable, most of all where that element is among its competing phases.", "r²SCAN can give a metal moments that are too large, or that the real one lacks, and can choose the wrong order."], "caution": "The crystal's structure or ground state is in some doubt; see the notes after the results.", "values": {"plasma_frequency_eV": 2.56, "rms_fermi_velocity_1e5_m_per_s": 3.72, "resistivity_times_mean_free_path_1e-16_ohm_m2": 30.0, "lowest_plasma_frequency_eV": 2.15, "highest_plasma_frequency_eV": 2.76, "resistivity_times_mean_free_path_along_best_axis_1e-16_ohm_m2": 26.4, "resistivity_times_mean_free_path_along_worst_axis_1e-16_ohm_m2": 36.4, "spin_polarisation_of_current_percent": 92}, "structure": {"cell": {"a": 3.459, "b": 5.387, "c": 5.982}, "sites": [["Cr", "2a", 0, 0.238, 0], ["Mn", "2a", 0, 0.7367, 0.0882], ["P", "2a", 0, 0.0426, 0.3715], ["P", "2a", 0, 0.5531, 0.7183]], "relaxed_in": "r²SCAN", "starting_structure": "a calculated one from the Open Quantum Materials Database"}, "ground_state": {"method": "r²SCAN", "program": "dft", "energy_above_hull_meV_per_atom": 13, "magnetic_order": "ferrimagnetic"}, "notes_on_the_results": {"notes": ["The plasma frequency is 2.76 eV along b, 2.73 along a and 2.15 along c, with a root mean square of 2.56.", "The resistivity times λ is 26.4 × 10⁻¹⁶ Ω m² along b, 28.7 along a and 36.4 along c, with a harmonic mean of 30.0.", "The mean plasma frequency is 2.51 eV for the majority spin and 0.53 eV for the minority spin, which add in squares. In these sums the two spins have 0.22 and 0.03 states per eV and atom, with root-mean-square velocities of 3.90 and 2.11 × 10⁵ m/s. With one relaxation time, the current's spin polarisation is 92%, in favour of the majority spin.", "The remaining notes are on the crystal's structure and ground state.", "Another structure of this formula, one from the Materials Project in space group Pmc2_1, lies 7 meV per atom below the crystal."]}, "run_times": {"this_property": ["r²SCAN single point with band energies, 9 runs (8 atoms, 770 k-points, spin-polarised): from 16 s (bands at 128 k-points) to 30 s (bands at 672 k-points) on 16 vCPUs (AMD EPYC), summing to 3.8 min.", "BoltzTraP2, band interpolation and Boltzmann transport, 4 runs (8 atoms, 11 bands): from 5 s (128 irreducible k-points) to 26 s (2,016 irreducible k-points) on 4 vCPUs (AMD EPYC), summing to 44 s.", "Together these used 63 vCPU-minutes."]}}